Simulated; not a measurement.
{"formula": "LaGd2Mg3Ir3", "space_group": "Amm2", "property": "Bader charges", "method": {"name": "r²SCAN, with Bader's analysis of the density", "program": "our DFT code", "known_error": "In our tests on over 100 crystals, our DFT code's and VASP's mean charges of an element differed by 0.01 e in the median, and by about 0.3 e at most, in perchlorates, where our DFT code's match a calculation with all the electrons."}, "notes": ["Sites are numbered by element in the order of the structure's list, and are given only where an element's atoms differ by 0.05 e or more.", "A Bader charge is not an oxidation state: in a salt it's usually smaller, and in an alloy it also counts how the atoms share the space.", "Our own script averages the atoms' charges, and gives any maximum of the density on a bond between two like atoms of a non-metal or metalloid to those atoms.", "Electrons between the atoms, as in an electride, count as an atom's unless the density has a maximum there.", "The values leave out spin–orbit coupling.", "The remaining notes are on the crystal's structure and ground state.", "r²SCAN can choose the wrong magnetic order in a metal."], "caution": "The crystal's structure or ground state is in some doubt; see the notes after the results.", "structure": {"cell": {"a": 4.13, "b": 12.644, "c": 7.339}, "sites": [["La", "2a", 0, 0, 0], ["Gd", "4d", 0, 0.2057, 0.3791], ["Mg", "2b", 0.5, 0, 0.346], ["Mg", "4e", 0.5, 0.1219, 0.7011], ["Ir", "2a", 0, 0, 0.5774], ["Ir", "4e", 0.5, 0.1698, 0.0821]], "relaxed_in": "r²SCAN", "starting_structure": "a calculated one from the Open Quantum Materials Database"}, "values": {"mean_charges_e": {"La": 1.31, "Gd": 1.45, "Mg": 1.46, "Ir": -2.86}, "charges_of_unlike_sites_e": {"Ir1": -3.44, "Ir2": -2.57}, "mean_basin_volumes_Å3": {"La": 22.0, "Gd": 18.4, "Mg": 6.8, "Ir": 37.4}}, "ground_state": {"method": "r²SCAN", "program": "our DFT code", "energy_above_hull_meV_per_atom": 7, "magnetic_order": "antiferromagnetic", "kind_of_order_is_decided_in_this_method": false}, "notes_on_the_results": {"notes": ["The remaining notes are on the crystal's structure and ground state.", "The magnetic order is undecided, since the lowest states are too close to rank with confidence."]}, "run_times": {"this_property": ["Our DFT code, r²SCAN single point with Bader charges (18 atoms, 240 k-points, spin-polarised): 45 s on 16 vCPUs (AMD EPYC)."]}}